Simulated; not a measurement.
{"series": "Ru(PF3)2*, on the clean faces of conductors", "what_changes": "the face", "about": "These values are gathered from the members' own records, and the series may have further members that aren't given here. A pair of members is compared in the methods that have both. The methods disagree on it if two put it in opposite orders, each by more than any stated margin, and it's otherwise too close to tell if one is within that margin. Signs are counted likewise. A percentage is null where the mean size is within the margin. Agreement between methods doesn't show that they're right.", "quantities": [{"quantity": "the energy of Ru(solid) + 6 HF(g) + 2 PH3(g) → Ru(PF3)2* + 6 H2(g), in eV", "methods_and_checks": ["Plane-wave PAW DFT. rev-vdW-DF2 made the structures and vibrations, from starts that learned potentials proposed, and r²SCAN+rVV10, optB88-vdW and RPBE are single points on those structures. optB88-vdW is close kin to rev-vdW-DF2, so their agreement shows little, and RPBE has no dispersion, so it binds large fragments too weakly. A star marks what is adsorbed. Each fragment is alone in its cell on a clean face, where a film that grows is crowded and rough. Energies are electronic, with no zero-point energy unless they say so. Against 9 binding energies of H, O and small molecules on Ru, Rh and Ir, derived from measurements, the mean absolute error was 0.33 eV (29% of the mean size) in rev-vdW-DF2, 0.49 (43%) in r²SCAN+rVV10, 0.33 (29%) in optB88-vdW and 0.29 (25%) in RPBE. In rev-vdW-DF2, all of them were too strong. RPBE's error is mostly that of NH₃ and two alkanes, which it binds too weakly or not at all. In rev-vdW-DF2, 7 differences between them of over 0.2 eV (0.61 on average) were 25% off, and 100% had the right sign. So rev-vdW-DF2 missed our pass mark (0.2 eV and 25%, with differences under 50% off and 85% right in sign). Trends between faces are barely tested. No measured case had a halogen, a precursor or a large ligand, or was on Mo or a compound. In all 26 whole reactions that were checked against tabulated enthalpies (of metal halides, carbonyls and RuO₄), all four methods put the way from the gaseous precursor to the film too far uphill, by a mean 1.6 to 1.9 eV a molecule (47% to 57% of the mean size). Their spread doesn't show this error, and how it's shared among the steps is unknown."], "members": [{"member": "CsCl-type RuSi(110)", "rev-vdW-DF2": -4.48, "r²SCAN+rVV10": -5.18, "optB88-vdW": -4.85, "RPBE": -2.79}, {"member": "Ru(0001)", "note": "It has a ligand that touches its Ru only by another atom than the usual P, which is 3.06 Å away.", "rev-vdW-DF2": -4.45, "r²SCAN+rVV10": -5.29, "optB88-vdW": -4.8, "RPBE": -2.56}, {"member": "RuAl(100)", "rev-vdW-DF2": -5.46, "r²SCAN+rVV10": -5.79, "optB88-vdW": -5.87, "RPBE": -4.09}, {"member": "RuAl(110)", "note": "It has a pose 0.21 eV lower in rev-vdW-DF2 that counts as broken, though its Ru–F distance is only 2.61 Å, so its energy depends on where a bond is taken to end. In DFT 1 of its 6 starts didn't stay whole, and the lowest of those became Ru(PF3)* + PF3*, so this minimum may be a high and short-lived one, whose energy is no guide to how strongly the face binds it.", "rev-vdW-DF2": -4.6, "r²SCAN+rVV10": -5.35, "optB88-vdW": -4.94, "RPBE": -2.93}], "agreement": {"margin": 0.05, "all methods but RPBE": {"on_each_member's_sign": {"agree": 4, "disagree": 0}, "on_each_pair's_order": {"agree": 5, "disagree": 0, "too_close_to_tell": 1}}, "all methods": {"on_each_member's_sign": {"agree": 4, "disagree": 0}, "on_each_pair's_order": {"agree": 5, "disagree": 1}}, "r²SCAN+rVV10 against rev-vdW-DF2": {"on_each_member's_sign": {"agree": 4, "disagree": 0}, "on_each_pair's_order": {"agree": 5, "disagree": 0, "too_close_to_tell": 1}, "mean_difference": -0.655, "mean_absolute_difference_as_percent_of_the_mean_size": 13.8, "mean_absolute_difference_in_changes_between_members_as_percent_of_their_mean_size": 50.2}, "optB88-vdW against rev-vdW-DF2": {"on_each_member's_sign": {"agree": 4, "disagree": 0}, "on_each_pair's_order": {"agree": 5, "disagree": 0, "too_close_to_tell": 1}, "mean_difference": -0.367, "mean_absolute_difference_as_percent_of_the_mean_size": 7.7, "mean_absolute_difference_in_changes_between_members_as_percent_of_their_mean_size": 7.3}, "RPBE against rev-vdW-DF2": {"on_each_member's_sign": {"agree": 4, "disagree": 0}, "on_each_pair's_order": {"agree": 5, "disagree": 0, "too_close_to_tell": 1}, "mean_difference": 1.66, "mean_absolute_difference_as_percent_of_the_mean_size": 34.9, "mean_absolute_difference_in_changes_between_members_as_percent_of_their_mean_size": 50.2}}}]}